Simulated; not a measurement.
{"formula": "KV(SO4)2", "space_group": "C2/m", "property": "electric field gradients and quadrupole couplings", "method": {"name": "r²SCAN+U (U = 1 eV on V)", "program": "dft", "known_error": "In our tests on 74 crystals, none a known magnet or with a U, 83 quadrupole couplings lay typically 10% from the measured ones, but small ones can be far off, and in four salts with nearly degenerate d orbitals Fe's Mössbauer splittings were mostly 1.6 to 3 times too large."}, "notes": ["The gradients are for atoms at rest. Vzz is the tensor's principal value of largest size. A coupling is the size of eQVzz/h, for the isotope's tabulated quadrupole moment Q (Stone, IAEA, INDC(NDS)-0833, 2021). A site's number counts its element's sites in the structure's order.", "The gradients are those of the magnetic state, whose order, uneven filling of the orbitals or slight distortion can give a site a gradient or an asymmetry that the structure's symmetry forbids. Where it makes a site's atoms differ, the largest is given. An NQR line leaves out the hyperfine field of that order, which would split it.", "The remaining notes are on the crystal's structure and ground state.", "In our tests on oxides, the gap in r²SCAN with a U missed measured ones by 0.5 eV on average, and was about as often too wide as too narrow.", "r²SCAN+U can choose the wrong magnetic order, or give one to a crystal that really has none."], "caution": "Some of these results are doubtful; see the notes after them.", "structure": {"cell": {"a": 8.212, "b": 5.167, "c": 7.846, "beta": 94.23}, "sites": [["K", "2a", 0, 0, 0], ["V", "2c", 0, 0, 0.5], ["S", "4i", 0.3711, 0, 0.7011], ["O", "4i", 0.2421, 0, 0.5611], ["O", "4i", 0.3128, 0, 0.8705], ["O", "8j", 0.0225, 0.2673, 0.3186]], "relaxed_in": "r²SCAN+U (U = 1 eV on V)", "starting_structure": "a calculated one from the Materials Cloud three-dimensional crystals database, as copied in the data set Massive Atomic Diversity"}, "values": {"sites": {"K": {"Vzz_1e21_V_per_m2": -1.65, "asymmetry": 0.09, "isotope": "39K", "quadrupole_coupling_size_MHz": 2.41, "highest_NQR_line_MHz": 1.2}, "V": {"Vzz_1e21_V_per_m2": -7.35, "asymmetry": 0.9, "Vzz_axis": "at 69° to its shortest bond (to O)", "isotope": "51V", "quadrupole_coupling_size_MHz": 9.24, "highest_NQR_line_MHz": 1.81}, "S": {"Vzz_1e21_V_per_m2": -2.9, "asymmetry": 0.0, "isotope": "33S", "quadrupole_coupling_size_MHz": 4.87, "highest_NQR_line_MHz": 2.43}, "O1": {"Vzz_1e21_V_per_m2": 14.4, "asymmetry": 0.19, "isotope": "17O", "quadrupole_coupling_size_MHz": 8.94, "highest_NQR_line_MHz": 2.66}, "O2": {"Vzz_1e21_V_per_m2": 12.7, "asymmetry": 0.02, "isotope": "17O", "quadrupole_coupling_size_MHz": 7.86, "highest_NQR_line_MHz": 2.36}, "O3": {"Vzz_1e21_V_per_m2": 14.1, "asymmetry": 0.09, "isotope": "17O", "quadrupole_coupling_size_MHz": 8.71, "highest_NQR_line_MHz": 2.61}}}, "ground_state": {"method": "r²SCAN+U", "program": "dft", "energy_above_hull_meV_per_atom": 0, "magnetic_order": "antiferromagnetic", "kind_of_order_is_decided_in_this_method": false}, "notes_on_the_results": {"notes": ["By Löwdin's projections, V's d orbitals hold 3.14 electrons, and dxy + dx²−y² − (dxz + dyz)/2 − dz² is −0.50, with z along the axis of Vzz. These counts move charge from anions to cations, so they compare only between sites with like neighbours, and to about 0.03 electron. A positive imbalance makes Vzz more positive, but uneven p orbitals, which aren't counted, often outweigh it.", "Where the asymmetry is near 1, Vzz's sign and axis say little.", "The remaining notes are on the crystal's structure and ground state.", "The magnetic order is undecided, since the lowest states are too close to rank with confidence.", "The gap depends on the order: in r²SCAN+U and on the same k-points, another state, with a net moment of 2.0 μB per formula unit, has a gap that is 0.38 eV narrower.", "The electrons with a U may settle in several states, and this is the lowest that a search found in this cell."]}, "run_times": {"this_property": ["r²SCAN+U single point with electric field gradients (24 atoms, 128 k-points, spin-polarised): 37 s on 16 vCPUs (AMD EPYC).", "r²SCAN+U single point (24 atoms, 128 k-points, spin-polarised): 51 s on 16 vCPUs (AMD EPYC).", "Together these used 23 vCPU-minutes."]}}